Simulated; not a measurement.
{"subject": "A step of wet etching: the Si–Si bond of SiH₃–SiH₃, attacked in water by HF, with 1 further water molecule", "context": "The cluster is a free molecule that stands for one site of silicon, with no lattice to hold it. The etchant is met in dilute HF. Clusters and etchants are crossed systematically, so this needn't be a workable etch, and one step's rate isn't a film's etch rate.", "cluster_smiles": "[SiH3:1][SiH3:2]", "etchant_smiles": "[FH:3]", "numbered_atoms": "1 is the centre, 2 leaves it, and 3 or an atom like it attacks. Protons on N, O, S and halogens are free to move, so the names are of the starting forms.", "total_charge": 0, "method": {"search": "A learned potential (OrbMol-v2), with a correction for the solvent that we fitted to DFT, searched at random for the complexes, intermediates and saddles, with protons passing directly or by way of the other molecules. It kept only paths on which the named etchant breaks the named bond, though a water may bind the centre too, and which leave the cluster's other bonds whole. So an attack by another of the molecules, on another bond or on a capping group may be faster. Most of that search ran on a quicker network that we taught to copy the potential, which then refined the lowest. All structures are closed shells, so no path by way of radicals, or of the solid's own electrons and holes, was searched.", "structures_and_vibrations": "B3LYP-D4 in PySCF, in a C-PCM continuum of water with SMD's radii (but at least 2 Å for metals), then converged the lowest candidates, followed each saddle downhill to both its ends by relaxations in short steps, and gave the vibrations, by differences of its forces. Its basis is def2-SVP on H to F, and def2-TZVP on heavier atoms without the main groups' f functions, with diffuse functions on N, chalcogens and halogens. Every structure, vibration and energy here is from DFT or beyond. ", "energies": "Final energies are single points by PySCF, in the def2-TZVPD basis with density fitting, in SMD's continuum of water at 25 °C, with SMD18's radii for Br and I and at least 2 Å for each metal. Elements past Kr have def2's scalar-relativistic core potentials, and there is no other relativity, no spin–orbit coupling and no counterpoise correction. The second continuum is C-PCM, with 1.2 times the van der Waals radii (1.32 Å for H, and at least 2.4 Å for metals) and no surface tensions. The values in a vacuum are on the same structures. There most ions with two or more negative charges don't bind their last electrons, which only the basis holds in. CCSD(T) is a composite estimate of its basis limit in a vacuum, with ωB97M-V's solvation energy added: Hartree–Fock in quadruple zeta, MP2's correlation extrapolated from triple and quadruple zeta (both by PySCF), and Psi4's DLPNO-CCSD(T) less its local MP2 in triple zeta, with its normal cut-offs, but for a tight one on pairs and looser ones on triples. The bases are jun-cc-pV(n+d)Z for H, B to F and Al to Cl, cc-pwCVnZ for the d block, and aug-cc-pwCVnZ less its highest diffuse shell for the heavier p block, with core potentials from Cu on. The d block's outer cores and the heavier p block's d shells are correlated, and other cores are frozen. On 14 small reactions of ours, the local approximation was 0.014 eV (0.6% of their mean size) from canonical CCSD(T) on average, and at most 0.04 eV (3%), and bound every complex a little too weakly.", "charges_and_bond_orders": "Charges, Wiberg's bond orders (both in intrinsic atomic orbitals) and frontier levels are ωB97M-V's in SMD. Atoms are numbered by their lines in that point's own structure, and angles are in degrees.", "free_energies": "A free energy adds to each method's energy the zero-point and thermal terms of a rigid rotor and harmonic oscillator, with Grimme's free-rotor entropy for soft modes, at 1 mol/L. Each state is the lowest arrangement that was found for it, with no symmetry number or entropy of conformers, so values are for one bond. Changes of conformer and of hydrogen bonds, the moves of protons away from an intermediate's centre or within the reactants' and products' complexes, and a metal's uptake of water are all taken to be fast.", "barriers_and_rates": "The barrier is the largest rise in free energy along the path, from the separate reactants, their complex, or any intermediate that is reached before that rise's top. B3LYP-D4, with estimated thermal terms, judges which minima off the path are so reached. But where such a minimum seemed deep enough to raise the barrier, and its way in lay within about 30 kJ/mol of that top, ωB97M-V at 25 °C settles it for all methods. Every method's barrier is along the path that is lowest by ωB97M-V, which needn't be its own lowest. Rates are Eyring's, with no tunnelling or recrossing. The continuum is that of pure water at 25 °C at every temperature, which is a rough stand-in for a hot or concentrated bath, and its own entropy is counted in the energy. Bringing molecules together costs a gas's entropy here, so a barrier from the separate reactants probably grows too fast with temperature, by roughly 15 kJ/mol in 100 K, and these rates give no reliable activation energy."}, "known_errors": "These calculations missed their check against measurements, in every method. On 31 measured rates of molecules in water, ωB97M-V's barriers are 13 kJ/mol (17%) off on average, which is over a hundredfold in rate. It orders 49 of 53 clearly different pairs of molecules' rates rightly, but its differences are about as far off as the measured ones are large. Against 19 etch rates of Si, Ge and their compounds, each taken as one site's barrier, it's 27 kJ/mol (30%) off, and orders only 16 of 21 clear pairs rightly, so it doesn't predict selectivities. Its 22 activation energies are 30 kJ/mol (51%) too low on average. No molecule tested an oxidation, fluoride's attack on Si, or any bond of Si or Ge but Si–O, and nothing tested HfO₂, ZrO₂, a low-k film or any III–V compound but AlN. For Si–Si and Si–H bonds, ωB97M-V's barriers are 4 kJ/mol (5%) off on average against five etch rates of silicon, in baths with no oxidant. In our own tests, three new searches in place of the one, with an earlier and less thorough way of following them up, moved 102 barriers by 4 kJ/mol (6%) on average, 13 of them by over 10, and by at most 26. Converging and vibrating the structures again in a triple-zeta basis on every atom moved 21 smaller cases' barriers by 1.2 kJ/mol (1.4%) on average, and by at most 4. The forces leave out the grid's response. Adding it, on a finer grid, moved 34 structures' free energies by 0.3 kJ/mol on average (0.4% of a typical barrier), and by at most 3.", "separate_reactants": {"about": "The zero of every level is the cluster alone at 1 mol/L, and the etchant together with its waters at 1 mol/L, each in the continuum.", "cluster": {"centre": "Si1", "centre's_charge": 0.39, "centre's_neighbours": [{"atoms": "Si1–Si2", "group": "SiH₃, which leaves", "length_ang": 2.348, "bond_order": 1.01, "charge": 0.39}, {"atoms": "Si1–H3", "group": "H", "length_ang": 1.487, "bond_order": 0.96, "charge": -0.13, "angle_from_the_leaving_atom": 110}, {"atoms": "Si1–H4", "group": "H", "length_ang": 1.487, "bond_order": 0.96, "charge": -0.13, "angle_from_the_leaving_atom": 110}, {"atoms": "Si1–H5", "group": "H", "length_ang": 1.487, "bond_order": 0.96, "charge": -0.13, "angle_from_the_leaving_atom": 110}], "highest_filled_eV": -10.248, "lowest_empty_eV": 1.155}, "etchant_with_its_waters": {"molecules": "HF + H₂O", "highest_filled_eV": -12.33}}, "mechanism": "direct: no adduct of the new group was found to lie on the path", "lowest_path_found": [{"point": "the reactants' complex", "molecules": "Si₂H₆ + HF + H₂O", "free_energy_at_25_C_kJ_per_mol": {"ωB97M-V": 26.8, "PBE0-D3(BJ)": 26.7, "r²SCAN-D4": 26.3, "LC-ωPBE-D3(BJ)": 27.0, "CCSD(T)": 27.6, "ωB97M-V in C-PCM": 29.7}, "energy_without_thermal_terms_by_ωB97M-V_kJ_per_mol": -8.4, "centre": "Si1", "centre's_charge": 0.39, "centre's_neighbours": [{"atoms": "Si1–Si2", "group": "SiH₃, which leaves", "length_ang": 2.348, "bond_order": 1.01, "charge": 0.39}, {"atoms": "Si1–H5", "group": "H", "length_ang": 1.487, "bond_order": 0.96, "charge": -0.13, "angle_from_the_leaving_atom": 111}, {"atoms": "Si1–H6", "group": "H", "length_ang": 1.487, "bond_order": 0.96, "charge": -0.13, "angle_from_the_leaving_atom": 110}, {"atoms": "Si1–H7", "group": "H", "length_ang": 1.487, "bond_order": 0.96, "charge": -0.13, "angle_from_the_leaving_atom": 111}]}, {"point": "saddle 1", "what": "Between the two ends of its descents, Si1–F3 forms, Si1–Si2 breaks, H11 moves from F3 to O4 and H12 moves from O4 to Si2.", "unstable_mode_per_cm": "233i", "that_mode_mostly_changes": ["Si2–H12"], "free_energy_at_25_C_kJ_per_mol": {"ωB97M-V": 146.4, "PBE0-D3(BJ)": 149.0, "r²SCAN-D4": 145.3, "LC-ωPBE-D3(BJ)": 157.1, "CCSD(T)": 160.4, "ωB97M-V in C-PCM": 173.1}, "energy_without_thermal_terms_by_ωB97M-V_kJ_per_mol": 105.0, "centre": "Si1", "centre's_charge": 0.76, "centre's_neighbours": [{"atoms": "Si1–Si2", "group": "SiH₃, which leaves", "length_ang": 2.575, "bond_order": 0.74, "charge": 0.08}, {"atoms": "Si1–F3", "group": "F", "length_ang": 1.756, "bond_order": 0.38, "charge": -0.7, "hydrogen_bonds_accepted": 0, "angle_from_the_leaving_atom": 173}, {"atoms": "Si1–H5", "group": "H", "length_ang": 1.491, "bond_order": 0.88, "charge": -0.19, "angle_from_the_leaving_atom": 82}, {"atoms": "Si1–H6", "group": "H", "length_ang": 1.489, "bond_order": 0.89, "charge": -0.2, "angle_from_the_leaving_atom": 88}, {"atoms": "Si1–H7", "group": "H", "length_ang": 1.493, "bond_order": 0.87, "charge": -0.21, "angle_from_the_leaving_atom": 95}], "other_changing_bonds": [{"atoms": "Si2–H12", "length_ang": 2.599, "bond_order": 0}], "other_imaginary_modes_counted_as_real_per_cm": ["125i"]}, {"point": "the products' complex", "molecules": "SiH₃F + SiH₄ + H₂O", "free_energy_at_25_C_kJ_per_mol": {"ωB97M-V": -70.8, "PBE0-D3(BJ)": -44.2, "r²SCAN-D4": -57.1, "LC-ωPBE-D3(BJ)": -54.2, "CCSD(T)": -63.9, "ωB97M-V in C-PCM": -69.4}, "energy_without_thermal_terms_by_ωB97M-V_kJ_per_mol": -103.8, "centre": "Si1", "centre's_charge": 1.07, "centre's_neighbours": [{"atoms": "Si1–Si2", "group": "SiH₄, which leaves", "length_ang": 4.155, "bond_order": 0, "charge": 0.57}, {"atoms": "Si1–F3", "group": "F", "length_ang": 1.66, "bond_order": 0.55, "charge": -0.63, "hydrogen_bonds_accepted": 0}, {"atoms": "Si1–H5", "group": "H", "length_ang": 1.474, "bond_order": 0.91, "charge": -0.18}, {"atoms": "Si1–H6", "group": "H", "length_ang": 1.474, "bond_order": 0.92, "charge": -0.17}, {"atoms": "Si1–H7", "group": "H", "length_ang": 1.474, "bond_order": 0.92, "charge": -0.18}]}], "barrier": {"at_25_C_kJ_per_mol": {"ωB97M-V": 146.4, "PBE0-D3(BJ)": 149.0, "r²SCAN-D4": 145.3, "LC-ωPBE-D3(BJ)": 157.1, "CCSD(T)": 160.4, "ωB97M-V in C-PCM": 173.1}, "range_over_the_methods_kJ_per_mol": 27.8, "that_range_as_percent_of_ωB97M-V's_barrier": 19, "by_ωB97M-V_it_runs": "from the separate reactants to saddle 1", "its_parts_by_ωB97M-V_kJ_per_mol": {"energy_in_a_vacuum": 243.8, "the_continuum": -138.8, "zero_point_energy": 6.4, "thermal_enthalpy": 2.2, "minus_T_times_entropy": 32.7}, "the_same_rise_by_the_structures'_B3LYP-D4_kJ_per_mol": 171.8}, "rates": [{"celsius": 25, "barrier_by_ωB97M-V_kJ_per_mol": 146.4, "log10_of_the_rate_per_second_with_1_mol_per_L_of_etchant": {"ωB97M-V": -12.8, "PBE0-D3(BJ)": -13.3, "r²SCAN-D4": -12.7, "LC-ωPBE-D3(BJ)": -14.7, "CCSD(T)": -15.3, "ωB97M-V in C-PCM": -17.5}, "log10_of_the_dilute_rate_constant_from_the_separate_reactants_by_ωB97M-V_L_per_mol_s": -12.8}, {"celsius": 80, "barrier_by_ωB97M-V_kJ_per_mol": 152.8, "log10_of_the_rate_per_second_with_1_mol_per_L_of_etchant": {"ωB97M-V": -9.7, "PBE0-D3(BJ)": -10.1, "r²SCAN-D4": -9.6, "LC-ωPBE-D3(BJ)": -11.3, "CCSD(T)": -11.8, "ωB97M-V in C-PCM": -13.7}}], "net_reaction": {"about": "That bond's reaction with the neutral reagent, between separate molecules in the continuum with no explicit water, each at 1 mol/L but for water, which is pure. Against eight measured equilibria, ωB97M-V's net reactions are 28 kJ/mol (109%) too favourable for the four in which HF replaces a borate's OH, and 6 (47%) off on average for the rest. Against the NBS tables (Wagman et al., J. Phys. Chem. Ref. Data 11, Suppl. 2, 1982), ωB97M-V in SMD hydrates a lone HF 14 kJ/mol (43%) too weakly, and a water 4 kJ/mol (16%) too strongly, which by itself makes the side with HF too high.", "smiles": "F + [SiH3][SiH3] >> F[SiH3] + [SiH4]", "free_energy_at_25_C_kJ_per_mol": {"ωB97M-V": -116.2, "PBE0-D3(BJ)": -93.1, "r²SCAN-D4": -108.8, "LC-ωPBE-D3(BJ)": -101.3, "CCSD(T)": -111.1, "ωB97M-V in C-PCM": -117.5}, "energy_without_thermal_terms_by_ωB97M-V_kJ_per_mol": -111.5}, "other_saddles_or_held_points": {"about": "These are the structures' own B3LYP-D4 energies, with no thermal terms, above the reactants' complex. None is on the paths above.", "list": [{"between": ["the products' complex", "an adduct"], "is_a_saddle": true, "energy_kJ_per_mol": 133.6, "changing_bonds_ang": ["Si–Si 2.63", "Si–H 2.35"]}, {"between": ["an intermediate with the bond broken and a new group on the centre", "an adduct"], "is_a_saddle": false, "energy_kJ_per_mol": 154.5, "changing_bonds_ang": ["Si–Si 4.21"]}, {"between": ["the products' complex", "an intermediate with the bond broken and a new group on the centre"], "is_a_saddle": true, "energy_kJ_per_mol": 156.5, "changing_bonds_ang": ["Si–H 2.29", "O–H 1.02"]}, {"between": ["the reactants' complex", "an intermediate with the bond broken and a new group on the centre"], "is_a_saddle": true, "energy_kJ_per_mol": 163.3, "changing_bonds_ang": ["Si–Si 3.09"]}]}, "starts_in_the_search": 11887, "doubts": ["Some of these results are doubtful; see the notes after them."], "series": ["Si–SiH₃, with H or SiH₃ on the centre, in which what changes is the number of SiH₃ groups on the centre", "Si–SiH₃, with H or OH on the centre, in which what changes is the number of OH groups on the centre", "Si–SiH₃, with H or F on the centre, in which what changes is the number of F groups on the centre", "MH₃–M′H₃, in which what changes is the elements M and M′", "Si–SiH₃, with H or NH₂ on the centre, in which what changes is the number of NH₂ groups on the centre", "SiH₃–SiH₃ with each etchant"], "structures_ang": {"the separate cluster": ["Si 0.959 0.636 -0.232", "Si -0.959 -0.636 0.233", "H 0.786 1.385 -1.506", "H 1.211 1.614 0.860", "H 2.148 -0.247 -0.360", "H -1.225 -1.594 -0.873", "H -0.777 -1.407 1.492", "H -2.143 0.249 0.387"], "the reactants' complex": ["Si -1.349 -0.671 -0.980", "Si -1.377 0.301 1.157", "F 2.156 -1.497 0.279", "O 2.062 0.960 -0.072", "H -1.296 -2.153 -0.881", "H -2.580 -0.294 -1.726", "H -0.171 -0.203 -1.757", "H -2.660 -0.016 1.840", "H -0.262 -0.215 1.991", "H -1.254 1.779 1.055", "H 1.657 1.172 -0.930", "H 2.127 -0.524 0.129", "H 2.947 1.361 -0.105"], "saddle 1": ["Si -0.173 0.840 -1.300", "Si -1.424 0.045 0.806", "F 0.492 1.493 -2.788", "O 1.822 -1.090 1.056", "H -1.072 2.017 -1.127", "H -0.637 -0.399 -1.982", "H 1.174 0.845 -0.653", "H -1.183 -1.221 1.598", "H -1.560 1.078 1.895", "H -2.846 -0.141 0.345", "H 2.671 -0.868 0.616", "H 1.097 -0.557 0.622", "H 1.639 -2.044 0.913"], "the products' complex": ["Si -0.350 1.827 -0.040", "Si 0.994 -1.932 1.113", "F 0.031 2.859 1.204", "O -0.852 0.313 -1.947", "H 0.897 1.058 -0.201", "H -0.675 2.762 -1.133", "H -1.489 1.075 0.515", "H 2.369 -1.449 0.837", "H 0.317 -0.998 2.046", "H 1.055 -3.284 1.722", "H -1.770 0.390 -2.253", "H -0.755 -0.622 -1.704", "H 0.229 -1.999 -0.158"]}, "notes_on_the_results": {"doubts": ["For saddle 1: a further imaginary mode of 125i cm⁻¹ remained, though it was pushed along that mode and relaxed again."]}, "run_times": ["search by a learned potential (OrbMol-v2) plus a model of solvation (13 atoms): 1,289 s on 16 vCPUs (Intel Xeon).", "convergence of saddles, with the descents to their ends, by B3LYP-D4 in C-PCM water, in PySCF, 7 runs (13 atoms): 176 to 751 s each on 4 vCPUs (AMD EPYC, Intel Xeon).", "relaxation of the lowest candidates by B3LYP-D4 in C-PCM water, in PySCF, 7 runs (2 to 13 atoms): 12 to 142 s each on 4 vCPUs (AMD EPYC).", "vibrations by B3LYP-D4 in C-PCM water, in PySCF, 8 runs (2 to 13 atoms): 7 to 248 s each on 4 vCPUs (AMD EPYC, Intel Xeon).", "def2-TZVPD single points in PySCF, in four functionals in SMD water, and in ωB97M-V also in C-PCM and a vacuum, 9 runs (2 to 13 atoms): 11 to 131 s each on 4 vCPUs (AMD EPYC, Intel Xeon).", "search by a learned potential (OrbMol-v2) plus a model of solvation, 5 runs (2 to 8 atoms): 11 to 243 s each on 4 vCPUs (AMD EPYC)."]}